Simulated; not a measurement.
{"formula": "C10H10N2O2S", "space_group": "Cc", "property": "band gap", "method": {"name": "HSE06, without phonons or spin–orbit coupling, but for the values that name the coupling", "program": "dft", "known_error": "In our tests on crystals of molecules or rare-gas atoms, HSE06's gap was 2 to 4.6 eV narrower than our G₀W₀'s and 3.8 narrower than one measured band gap, though 0.3 above one edge of absorption."}, "caution": "The crystal's structure or ground state is in some doubt; see the notes after the results.", "values": {"band_gap_eV": 4.31, "gap_type": "direct", "valence_top_at": "Γ", "conduction_bottom_at": "Γ", "least_direct_gap_eV": 4.31, "band_gap_with_spin_orbit_eV": 4.31}, "structure": {"cell": {"a": 8.557, "b": 13.447, "c": 9.479, "beta": 114.01}, "sites": [["C", "4a", 0, 0.0012, 0], ["C", "4a", 0.0404, 0.2585, 0.7913], ["C", "4a", 0.0523, 0.3236, 0.1744], ["C", "4a", 0.0638, 0.2849, 0.3157], ["C", "4a", 0.1583, 0.4002, 0.1682], ["C", "4a", 0.1841, 0.3197, 0.4556], ["C", "4a", 0.2799, 0.4336, 0.3085], ["C", "4a", 0.3069, 0.0063, 0.2452], ["C", "4a", 0.2963, 0.3935, 0.4513], ["C", "4a", 0.3722, 0.0977, 0.1931], ["H", "4a", -0.0234, 0.2263, 0.3154], ["H", "4a", 0.0759, 0.2136, 0.895], ["H", "4a", 0.1552, 0.2798, 0.7756], ["H", "4a", 0.1478, 0.4306, 0.0589], ["H", "4a", 0.1921, 0.2892, 0.564], ["H", "4a", 0.2397, 0.0276, 0.3166], ["H", "4a", 0.4152, 0.0393, 0.819], ["H", "4a", 0.4422, 0.4639, 0.7609], ["H", "4a", 0.4531, 0.2812, 0.1898], ["H", "4a", 0.4578, 0.2058, 0.5675], ["O", "4a", 0.3521, 0.1179, 0.0628], ["O", "4a", 0.4592, 0.1537, 0.3171], ["N", "4a", 0.4108, 0.5016, 0.3439], ["N", "4a", 0.4351, 0.4364, 0.5698], ["S", "4a", 0.1795, 0.0737, 0.5888]], "relaxed_in": "r²SCAN+rVV10", "starting_structure": "a measured one from the Crystallography Open Database"}, "ground_state": {"method": "r²SCAN+rVV10", "program": "dft", "energy_above_hull_meV_per_atom": 210, "band_gap_eV": 3.55, "magnetic_order": "none"}, "notes_on_the_results": {"notes": ["Spin–orbit coupling doesn't change the gap in r²SCAN on this structure, and so is taken not to change HSE06's.", "The remaining notes are on the crystal's structure and ground state.", "Its volume ends 8% smaller and its cell's a ends 8% shorter than in the measured structure from which it began. The calculation leaves out thermal and zero-point expansion."]}, "run_times": {"this_property": ["HSE06 single point with band energies (50 atoms, 18 k-points, bands at 4 k-points): 24 s on 16 vCPUs (AMD EPYC).", "r²SCAN single point, 2 runs (50 atoms): 10 s (3×3×3 k-mesh) and 21 s (84 k-points) on 16 vCPUs (Intel Xeon).", "r²SCAN single point with band energies, 2 runs (50 atoms, 3×3×3 k-mesh): 7 s (bands at 5 k-points) and 24 s (bands at 64 k-points) on 16 vCPUs (AMD EPYC).", "r²SCAN+SOC single point with band energies (50 atoms, 3×3×3 k-mesh, with a search for the band edges over many further k-points): 69 s on 16 vCPUs (AMD EPYC).", "Together these used 41 vCPU-minutes.", "Of these, the runs added for a study of the band edges with spin–orbit coupling (methods run: r²SCAN, r²SCAN+SOC) used 35 vCPU-minutes.", "A calculation may also rest on runs that weren't added for it."]}}